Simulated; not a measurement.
{"formula": "AgMg2AlS4", "space_group": "I-42m", "property": "barrier to an ion's migration", "of": {"ion": "Ag", "charge": 1, "mechanism": "interstitial", "path": "the easiest"}, "method": {"name": "HSE06 in a supercell, on paths from nudged elastic bands in the learned potential PET-MAD", "program": "The DFT code, with UPET 0.3.1 and ASE 3.30 for the paths", "known_error": "In our tests on 21 barriers of charged defects in insulators, nearly all of them vacancies, HSE06 missed the measured one by 0.16 eV on average and was too low in 17, where r²SCAN missed by 0.13 eV."}, "notes": ["The barrier is the least energy, above the lowest form of one isolated interstitial, at which the hops that were found join into an endless path. The energy to make the interstitial, its binding to other defects, and zero-point motion are left out.", "The supercell has 64 atoms and repeats every 11.4 Å, with the crystal's lattice held. The interstitial is made by adding Ag⁺, against a uniform background charge, so no polaron goes with it. The lattice is r²SCAN's, and HSE06's own could give another barrier. The potential has no notion of charge, so its own energies may be those of another charge.", "The potential's own figures, the hops' lengths, the neighbours at the saddle and the size corrections come from structures that the learned potential PET-MAD relaxed and DFT didn't. The potential was trained on r²SCAN, and has no notion of charge.", "Each energy has its own size correction, for the strain between the defect and its periodic copies, which the potential finds in a cell of 320 atoms.", "HSE06 samples the supercell's whole zone with one special k-point.", "The search follows a limited number of forms and hops, and can miss a lower path.", "Fixed settings of the search for hops, unless a run says otherwise: BFGS relaxes the defect's forms to 0.015 eV/Å or for 150 steps, whichever comes first. Each hop is first relaxed halfway along, in up to 5 of the roomiest ways past the atoms in between. Only hops that may bear on a barrier, and a few more, get a band, by one of those ways. Another way gets one only if its middle lies below that band's top, so a lower way can be missed. A band starts with 5 to 9 images between its ends, and has springs of 1 eV/Å² and the improved tangent. FIRE moves it to 0.3 eV/Å or for 25 steps, and then, with its top image climbing and looser limits for the others, to 0.04 eV/Å or for 80 steps. A band that passes a resting place is split there. A top image that hasn't settled is then moved on its own, by BFGS. A hop is given up if its ends relax to other places, if over 0.12 eV/Å is left on its top image, or if an atom jumps over 2.2 Å between images. In a larger cell BFGS relaxes each form and saddle to 0.01 eV/Å or for 110 steps, with a saddle kept from moving along its unstable mode, or along its band if none is found. It counts as lost there if its fastest atom's distance to one of its 4 nearest neighbours changes by over 0.3 Å. Any band still running 120 minutes into the search is stopped, and so is any relaxation at 180 minutes.", "Fixed settings of the denser bands in PET-MAD: up to 12 hops that still have no saddle, and may decide the easiest path or the barrier that was asked for, get such bands from two starts, and keep the lower. Those have 7 to 35 images between their ends, whatever number the run has set, and springs of 5 eV/Å². FIRE moves them whole for up to 250 steps, and only then do their top images climb, by BFGS. They are given up 220 minutes into the search, and in this potential the search's other two limits on time are 180 minutes longer than usual.", "Fixed settings of DFT's correction of a hop: it takes up to 10 quasi-Newton steps, which start from the potential's force constants and move no atom over 0.2 Å. They end once the next is predicted to change the energy by under 0.02 eV, or 0.06 after the last that is allowed, and that change is added. A saddle whose first forces reach 0.15 eV/Å (rms) is also tested by a step off it, if any step is left. HSE06 takes its own such steps after the semilocal functional's, from that one's geometry and force constants wherever it has settled the cell.", "The remaining notes are on the crystal's structure and ground state.", "r²SCAN puts Cu's and Ag's filled d levels too high, so such a compound's gap is typically 0.6 to 1.1 eV too narrow, and can close."], "caution": "Some of these results are doubtful; see the notes after them.", "structure": {"cell": {"a": 5.718, "c": 10.754}, "sites": [["Ag", "2a", 0, 0, 0], ["Mg", "4d", 0, 0.5, 0.25], ["Al", "2b", 0, 0, 0.5], ["S", "8i", 0.2264, 0.2264, 0.3772]], "relaxed_in": "r²SCAN", "starting_structure": "a calculated one, made by putting other elements into a structure from the Materials Project or the Crystallography Open Database and relaxing it with the learned potential PET-OMat"}, "values": {"barrier_eV": 0.17, "path_crosses_the_crystal": "along a, or along a like direction in a separate row", "hops_calculated_in_DFT": [{"between": "form B and form C", "atoms_move_by_Å": [1.51, 1.34], "saddle_above_the_lowest_form_eV": 0.17}], "energy_above_the_lowest_form_eV": {"form B": 0.0, "form A": 0.02, "form C": 0.15}, "neighbours_of_the_ion_that_moves_farthest": {"at_the_limiting_saddle": "4 S at 2.42 to 2.72 Å and 2 Mg at 2.92 Å", "nearest_other_atom_there": "Ag at 2.75 Å", "nearest_S_there_had_they_not_moved": "2.19 to 2.73 Å"}, "size_correction_in_the_barrier_eV": 0.04, "by_the_learned_potential_alone": {"barrier_eV": 0.16, "energies_along_the_limiting_hop_without_size_correction_eV": [0.01, 0.04, 0.09, 0.13, 0.14, 0.13, 0.13], "limiting_hop_bows_by_Å": 0.0}}, "ground_state": {"method": "r²SCAN", "program": "dft", "energy_above_hull_meV_per_atom": 9, "magnetic_order": "none"}, "notes_on_the_results": {"notes": ["As the potential relaxes it, without DFT, the interstitial can rest in several forms. Form A is at (0.00, 0.00, 0.19), with 4 S at 2.46 to 2.72 Å, 4 Mg at 3.04 Å, 1 Al at 3.35 Å and 1 Ag at 2.71 Å. Form B, which is 0.02 eV lower, is a pair of Ag atoms 2.72 Å apart, in place of one on a site of Ag. Form C, which is 0.14 eV higher, is at (0.00, 0.50, 0.00), with 4 S at 2.52 Å, 2 Mg at 2.89 Å, 2 Al at 2.98 Å and 2 Ag at 2.90 Å.", "For the lowest interstitial, the limiting saddle and the other forms, DFT's energy is that of a structure which the potential relaxed and DFT didn't, since DFT's forces on it were already small.", "For comparison, r²SCAN by the DFT code puts the limiting saddle 0.21 eV above the same form of the interstitial, with the same correction for the cell's size, where HSE06 has 0.17. r²SCAN's forces were already small for the interstitial and the saddle, which it left as the potential had relaxed them.", "On the interstitial and the saddle as the potential had relaxed them, HSE06 found forces of 0.04 and 0.05 eV/Å (rms), for which the change from relaxing, under 0.02 eV, was only estimated.", "Of 25 candidate hops, the potential has a finished band for 20. The search dropped 5 of the 25 beforehand, for lying over about 5 eV halfway or for sliding to another resting place. With no correction for the cell's size, it has the limiting hop's top at 0.14 eV. The lowest hops that this calculation left to the potential are one from form A to form A, in which 2 atoms move together, by 2.06 and 2.06 Å, with its top at 0.05 eV; one from form A to form C, in which 2 atoms move together, by 2.83 and 2.06 Å, at 0.20 eV; one from form B to form A, in which 2 atoms move, but not in step, by 2.47 and 1.34 Å, at 0.20 eV.", "HSE06's barrier was sought only for the easiest path. In the semilocal functional, the easiest path takes 0.21 eV, and joining hops into one network in all three directions takes 0.78 eV, by a calculation that rests partly on structures which only the potential relaxed.", "In the supercell the potential has 0.14 eV for the saddle that limits its own easiest path, and on the same structures, with no atom moved, a second potential, PET-OMat, has 0.14 eV."]}, "run_times": {"this_property": ["HSE06 single point, 5 runs: from 12 s (8 atoms, 32 k-points) to 75 s (65 atoms, 1 k-point, charged cell) on 16 vCPUs (AMD EPYC), summing to 3.9 min.", "r²SCAN single point, 5 runs: from 5 s (8 atoms, 32 k-points) to 19 s (65 atoms, 1 k-point, charged cell) on 4 vCPUs (AMD EPYC), summing to 78 s.", "The learned potential PET-MAD, relaxations and nudged elastic bands for an interstitial's hops, then single points of the smaller cell in PET-OMat (65 atoms, at least 20 paths, minima and saddles relaxed again with 321 atoms): 36 min on 16 vCPUs (Intel Xeon).", "The learned potential PET-MAD, finite-difference Hessian to precondition DFT's steps, 4 runs (65 atoms): 80 to 87 s each on 4 vCPUs (AMD EPYC), summing to 5.5 min.", "Together these used 11 vCPU-hours."]}}